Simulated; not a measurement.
{"formula": "SrNb6O16", "space_group": "Amm2", "property": "electronic permittivity and Born charges", "method": {"name": "HSE06 perturbation theory, with the ions held, on the structure from r²SCAN", "program": "dft", "known_error": "In our tests of HSE06 on 19 crystals without moments, the electronic permittivity was typically 2% from the measured one, and at worst 35% too low."}, "notes": ["The indices and the reflectance, at normal incidence, hold well below the gap and above the vibrations, and the polarisability is by Clausius and Mossotti's relation. A single permittivity is a mean over directions, and the single index and the reflectance follow from the mean electronic permittivity. The principal indices are listed lowest first, and the birefringence is their spread.", "Tensors have x along a and y in the plane of a and b, and a Born tensor is that of the atom at its site's listed position, with a row for each direction of the field. An element's sites are numbered in the structure's order.", "The remaining notes are on the crystal's structure and ground state.", "The gap in r²SCAN is typically 20 to 30% too narrow, by our tests."], "caution": "Some of these results are doubtful; see the notes after them.", "values": {"electronic_permittivity": 5.23, "refractive_index": 2.29, "principal_refractive_indices": [2.149, 2.217, 2.48], "birefringence": 0.331, "reflectance_below_the_gap": 0.153, "electronic_polarisability_Å3_per_formula_unit": 41.5, "electronic_permittivity_tensor": [[6.15, 0, 0], [0, 4.62, 0], [0, 0, 4.92]], "born_charges_e": [{"site": "Sr", "mean": 2.71, "tensor": [[2.41, 0, 0], [0, 2.36, 0], [0, 0, 3.38]]}, {"site": "Nb1", "mean": 7.83, "tensor": [[9.32, 0, 0], [0, 6.63, 0], [0, 0, 7.52]]}, {"site": "Nb2", "mean": 7.18, "tensor": [[10.66, 0, 0], [0, 5.18, 0], [0, 0, 5.68]]}, {"site": "Nb3", "mean": 7.75, "tensor": [[8.94, 0, 0], [0, 7.41, -0.43], [0, 0.89, 6.89]]}, {"site": "Nb4", "mean": 8.58, "tensor": [[10.5, 0, 0], [0, 7.08, 1.09], [0, 1.1, 8.16]]}, {"site": "O1", "mean": -3.35, "tensor": [[-7.25, 0, 0], [0, -1.23, 0], [0, 0, -1.55]]}, {"site": "O2", "mean": -3.6, "tensor": [[-8.62, 0, 0], [0, -1.03, 0], [0, 0, -1.15]]}, {"site": "O3", "mean": -3.17, "tensor": [[-1.37, 0, 0], [0, -4.68, 0], [0, 0, -3.47]]}, {"site": "O4", "mean": -3.1, "tensor": [[-1.99, 0, 0], [0, -5.43, 0], [0, 0, -1.89]]}, {"site": "O5", "mean": -3.29, "tensor": [[-7.02, 0, 0], [0, -1.57, 0.23], [0, 0.02, -1.27]]}, {"site": "O6", "mean": -3.62, "tensor": [[-8.24, 0, 0], [0, -1.22, -0.15], [0, -0.16, -1.4]]}, {"site": "O7", "mean": -2.73, "tensor": [[-1.28, 0, 0], [0, -3.63, -1.21], [0, -0.65, -3.28]]}, {"site": "O8", "mean": -3.03, "tensor": [[-1.82, 0, 0], [0, -4.77, 1.08], [0, 1.21, -2.49]]}, {"site": "O9", "mean": -2.82, "tensor": [[-1.16, 0, 0], [0, -1.03, -0.13], [0, 0.15, -6.25]]}, {"site": "O10", "mean": -3.09, "tensor": [[-1.49, 0, 0], [0, -3.18, 0.14], [0, 0.65, -4.61]]}]}, "structure": {"cell": {"a": 3.862, "b": 10.361, "c": 14.839}, "sites": [["Sr", "2a", 0, 0, -0.0005], ["Nb", "2b", 0.5, 0, 0.1914], ["Nb", "2b", 0.5, 0, 0.4051], ["Nb", "4e", 0.5, 0.1817, 0.8368], ["Nb", "4e", 0.5, 0.1868, 0.5837], ["O", "2a", 0, 0, 0.1747], ["O", "2a", 0, 0, 0.396], ["O", "2b", 0.5, 0, 0.5417], ["O", "2b", 0.5, 0, 0.8864], ["O", "4d", 0, 0.1716, 0.86], ["O", "4d", 0, 0.186, 0.5861], ["O", "4e", 0.5, 0.1242, 0.2879], ["O", "4e", 0.5, 0.1277, 0.0844], ["O", "4e", 0.5, 0.1483, 0.7145], ["O", "4e", 0.5, 0.1926, 0.4451]], "relaxed_in": "r²SCAN", "starting_structure": "a calculated one from the Materials Project"}, "ground_state": {"method": "r²SCAN", "program": "dft", "energy_above_hull_meV_per_atom": 19, "magnetic_order": "none"}, "notes_on_the_results": {"notes": ["The field's k-mesh was a little too coarse. So the response is corrected by two thirds of the change that r²SCAN shows from that mesh to a converged one, since HSE06's electronic permittivity changed by about that share in our tests. Uncorrected, its mean is 5.15.", "The structure's stability wasn't tested in HSE06. In r²SCAN a vibration at Γ is imaginary, at 204i cm⁻¹."]}, "run_times": {"this_property": ["HSE06 single point (23 atoms, 16 k-points): 79 s on 16 vCPUs (AMD EPYC).", "HSE06 DFPT permittivity and Born charges with their ground state (23 atoms, 16 k-points): 11 min on 16 vCPUs (AMD EPYC).", "r²SCAN DFPT permittivity and Born charges with their ground state, 2 runs (23 atoms): 79 s (16 k-points) and 3.6 min (63 k-points, 128-point k-mesh for the field's response in a reduced basis) on 16 vCPUs (Intel Xeon).", "Together these used 4.5 vCPU-hours."]}}